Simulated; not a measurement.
{"formula": "Sc4ZrIn5", "space_group": "P4/mmm", "property": "Bader charges", "method": {"name": "r²SCAN, with Bader's analysis of the density", "program": "our DFT code", "known_error": "In our tests on over 100 crystals, our DFT code's and VASP's mean charges of an element differed by 0.01 e in the median, and by about 0.3 e at most, in perchlorates, where our DFT code's match a calculation with all the electrons."}, "notes": ["Sites are numbered by element in the order of the structure's list, and are given only where an element's atoms differ by 0.05 e or more.", "A Bader charge is not an oxidation state: in a salt it's usually smaller, and in an alloy it also counts how the atoms share the space.", "Our own script averages the atoms' charges, and gives any maximum of the density on a bond between two like atoms of a non-metal or metalloid to those atoms.", "Electrons between the atoms, as in an electride, count as an atom's unless the density has a maximum there.", "The remaining notes are on the crystal's structure and ground state.", "r²SCAN can give a metal moments that are too large, or that the real one lacks, and can choose the wrong order."], "caution": "The crystal's structure or ground state is in some doubt; see the notes after the results.", "structure": {"cell": {"a": 3.177, "c": 21.961}, "sites": [["Sc", "2g", 0, 0, 0.1994], ["Sc", "2g", 0, 0, 0.3998], ["Zr", "1a", 0, 0, 0], ["In", "1d", 0.5, 0.5, 0.5], ["In", "2h", 0.5, 0.5, 0.1003], ["In", "2h", 0.5, 0.5, 0.3]], "relaxed_in": "r²SCAN", "starting_structure": "a calculated one from the Alexandria database"}, "values": {"mean_charges_e": {"Sc": 1.25, "Zr": 0.87, "In": -1.17}, "charges_of_unlike_sites_e": {"In1": -1.25, "In2": -1.07, "In3": -1.24}, "mean_basin_volumes_Å3": {"Sc": 13.8, "Zr": 18.7, "In": 29.5}}, "ground_state": {"method": "r²SCAN", "program": "our DFT code", "energy_above_hull_meV_per_atom": 0, "magnetic_order": "antiferromagnetic", "kind_of_order_is_decided_in_this_method": false}, "notes_on_the_results": {"notes": ["The remaining notes are on the crystal's structure and ground state.", "The magnetic order is undecided, since the lowest states are too close to rank with confidence."]}, "run_times": {"this_property": ["Our DFT code, r²SCAN single point with Bader charges (10 atoms, 484 k-points, spin-polarised): 45 s on 16 vCPUs (AMD EPYC)."]}}